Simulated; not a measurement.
{"formula": "CaZn2Br6·6H2O", "space_group": "C2/m", "property": "band gap", "method": {"name": "HSE06, without phonons or spin–orbit coupling, but for the values that name the coupling", "program": "dft", "known_error": "In our tests on crystals of molecules or rare-gas atoms, HSE06's gap was 2 to 4.6 eV narrower than our G₀W₀'s and 3.8 narrower than one measured band gap, though 0.3 above one edge of absorption."}, "caution": "The crystal's structure or ground state is in some doubt; see the notes after the results.", "structure": {"cell": {"a": 13.158, "b": 10.424, "c": 13.333, "beta": 112.78}, "sites": [["Ca", "4i", 0.0483, 0, 0.2074], ["Zn", "4i", 0.2793, 0, 0.6569], ["Zn", "4i", 0.4594, 0, 0.1942], ["O", "4i", 0.1381, 0, 0.9136], ["O", "4i", 0.2392, 0, 0.3191], ["O", "8j", 0.0405, 0.1547, 0.3311], ["O", "8j", 0.1051, 0.1642, 0.121], ["H", "8j", 0.0285, 0.1812, 0.6647], ["H", "8j", 0.076, 0.2504, 0.1134], ["H", "8j", 0.0942, 0.1635, 0.4053], ["H", "8j", 0.182, 0.074, 0.9485], ["H", "8j", 0.1814, 0.1743, 0.129], ["H", "8j", 0.2189, 0.4248, 0.6456], ["Br", "4i", 0.3773, 0, 0.8574], ["Br", "4i", 0.4431, 0, 0.6087], ["Br", "8j", 0.1444, 0.3143, 0.8809], ["Br", "8j", 0.1778, 0.193, 0.5996]], "relaxed_in": "r²SCAN+rVV10", "starting_structure": "a calculated one from the Materials Project"}, "values": {"band_gap_eV": 5.02, "gap_type": "direct", "valence_top_at": "Γ", "conduction_bottom_at": "Γ", "least_direct_gap_eV": 5.02, "band_gap_with_spin_orbit_eV": 4.94}, "ground_state": {"method": "r²SCAN+rVV10", "program": "dft", "energy_above_hull_meV_per_atom": 12, "band_gap_eV": 4.25, "magnetic_order": "none"}, "notes_on_the_results": {"notes": ["The gap with spin–orbit coupling is HSE06's, less the 0.08 eV that the coupling takes from the gap in r²SCAN on this structure.", "The remaining notes are on the crystal's structure and ground state.", "The crystal's relaxation moved far from the starting structure."]}, "run_times": {"this_property": ["HSE06 single point with band energies (54 atoms, 9 k-points, bands at 6 k-points): 48 s on 32 vCPUs (Intel Xeon).", "r²SCAN single point, 2 runs (54 atoms): 8 s (15 k-points) and 14 s (48 k-points) on 16 vCPUs (AMD EPYC).", "r²SCAN single point with band energies, 2 runs (54 atoms, 15 k-points): 7 s (bands at 5 k-points) and 20 s (bands at 41 k-points) on 16 vCPUs (AMD EPYC).", "r²SCAN+SOC single point with band energies (54 atoms, 15 k-points, with a search for the band edges over many further k-points): 29 s on 16 vCPUs (AMD EPYC).", "Together these used 46 vCPU-minutes.", "Of these, the runs added for a study of the band edges with spin–orbit coupling (methods run: r²SCAN, r²SCAN+SOC) used 21 vCPU-minutes.", "A calculation may also rest on runs that weren't added for it."]}}